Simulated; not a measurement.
{"formula": "RbVF4·2H2O", "space_group": "C2/c", "property": "lattice thermal conductivity", "of": {"temperature_K": 600}, "method": {"name": "the phonons' Boltzmann equation with three-phonon, four-phonon and isotope scattering but none by spins, and wave-like tunnelling between branches, on forces from r²SCAN+U", "program": "The DFT code, phono3py 4.13 and FourPhonon 1.3, with our own scripts for the force constants", "known_error": "In our tests near 300 K, some in PBEsol, crystals that were too anharmonic for this method or had imaginary modes came out at 0.3 to 4 times the measured value."}, "notes": ["The forces are those of the ferromagnetic state that was calculated, at 0 K. Heat that the spins carry is left out, and so is their scattering of phonons. That scattering would lower the lattice's part, above all where the spins are disordered. In our test at 300 K, MnF₂, MnO and MnTe, and NiO and Fe₂O₃ with a U, came out at 0.7 to 1.4 times their measured conductivities, but Cr₂O₃ at 3.4 times.", "An element's sites are numbered in the order in which the structure lists them.", "Wavevectors q are in the reciprocal axes of the conventional cell.", "The remaining notes are on the crystal's structure and ground state.", "In our tests on five chlorides and bromides, the gap in r²SCAN with a U was up to 1.5 eV too narrow. We have tested no fluoride, whose gap may be several eV too narrow.", "r²SCAN+U can choose the wrong magnetic order, or give one to a crystal that really has none."], "caution": "Some of these results are doubtful; see the notes after them.", "values": {"conductivity_W_per_m_K": null}, "structure": {"cell": {"a": 11.961, "b": 6.289, "c": 9.123, "beta": 124.83}, "sites": [["Rb", "4e", 0, 0.2208, 0.25], ["V", "4c", 0.25, 0.25, 0], ["O", "8f", 0.1291, 0.3667, 0.7402], ["H", "8f", 0.0483, 0.2819, 0.6523], ["H", "8f", 0.177, 0.4063, 0.6846], ["F", "8f", 0.0905, 0.1613, 0.9846], ["F", "8f", 0.2388, 0.4733, 0.5787]], "relaxed_in": "r²SCAN+U (U = 1 eV on V)", "starting_structure": "a measured one from the Crystallography Open Database"}, "ground_state": {"method": "r²SCAN+U", "program": "dft", "energy_above_hull_meV_per_atom": 0, "magnetic_order": "ferromagnetic", "kind_of_order_is_decided_in_this_method": false}, "notes_on_the_results": {"notes": ["The conductivity isn't settled, since in displacements as large as thermal motion's at 600 K the cubic forces are 31.7% of the harmonic ones, and we trust force constants of the lattice at rest only up to 30%. The fitted force constants give no imaginary phonon.", "Its phonons' widths are on average 24.4% of their frequencies, counting none as over 100%, where we trust this perturbation theory only up to 8%. Without four-phonon scattering, whose calculated rates are unsure once they are so high, the mean width would be 9.0%. The solution itself came to 1.29 W/(m K), as a mean over directions. That and the figures below may be far off, and count as no values. In our tests, crystals that were too anharmonic mostly came out at 0.4 to 0.9 times their measured conductivities, but CuI at 4 times. The force constants were fitted to the forces in 70 randomly displaced supercells, with Born charges found by perturbation theory with PBEsol+U, on the crystal as relaxed in that, with a U of 2.4 eV on V.", "By direction, the solution came to 1.73 W/(m K) along a, 0.88 along b and 1.30 along c, and its principal values are 0.88, 1.23 and 1.76. The lowest lies along b.", "The heat capacity is 2.75 MJ/(m³ K). In displacements as large as classical thermal motion's, the cubic forces are 32% of the harmonic ones. The strongest bonds set that figure, which says little of a loosely held atom. Over all the modes, most of which carry little heat, the phonons' widths are on average 24.4% of their frequencies, and would be 9.0% without four-phonon scattering. Four-phonon collisions make 38% of the scattering of those that carry the heat.", "Half of the heat is carried by phonons below 61 cm⁻¹, and nine tenths below 347, in a spectrum that reaches 3345 and whose widest gap runs from 1679 to 3221. Half is carried by free paths of over 0.42 nm, in modes that hold 4.3% of the heat capacity. Half is carried by phonons that are faster than 1.4 km/s, and half by those that live longer than 0.39 ps. These medians follow whichever modes still carry the heat, so more scattering can raise them. Those figures are of the mean over directions. In the worst one, half of the heat is carried by modes that hold 1.4% of the heat capacity, and the carriers' velocities have a median component that way of 0.88 km/s, and their lifetimes a median of 0.54 ps. In the best, those are 3.1%, 1.1 km/s and 0.30 ps.", "By frequency, in steps of 50 cm⁻¹ from zero, the shares of the heat are 47, 13, 6, 5, 6, 7, 6, 0, 3 and 3%, with 4% above 500. By branch, counted from the lowest at each wavevector, the first 6 carry 15, 20, 9, 5, 2 and 1%, and the other 66 together 47%.", "These are the 8 modes with the largest shares of the heat on this mesh of 210 wavevectors, each with its number of equivalent wavevectors, its frequency, speed and lifetime, and their joint share: branch 3 at q = (0, 0, 1/5), ×2, 32 cm⁻¹, 3.2 km/s, 2.7 ps, 4.2%; branch 2 at q = (0, 1/7, 1/5), ×4, 24 cm⁻¹, 1.9 km/s, 3.0 ps, 2.7%; branch 2 at q = (1/3, 1/7, −1/5), ×4, 23 cm⁻¹, 1.9 km/s, 2.7 ps, 2.5%; branch 2 at q = (1/3, 0, −1/5), ×2, 21 cm⁻¹, 2.1 km/s, 3.2 ps, 2.4%; branch 3 at q = (1/3, 0, −1/5), ×2, 37 cm⁻¹, 3.5 km/s, 1.1 ps, 2.3%; branch 2 at q = (0, 1/7, 0), ×2, 16 cm⁻¹, 2.0 km/s, 2.9 ps, 1.5%; branch 2 at q = (1/3, 1/7, 0), ×4, 28 cm⁻¹, 1.9 km/s, 1.6 ps, 1.5%; branch 1 at q = (0, 0, 1/5), ×2, 16 cm⁻¹, 1.8 km/s, 2.9 ps, 1.4%. The modes nearest Γ also stand for the longer waves that the mesh misses, so their shares, and those of the lowest frequencies, depend on the mesh. The four-phonon rates are sampled at random, so the lifetime and share of a mode that is scattered mostly that way can be far off.", "It would be 12% higher without four-phonon scattering, the same with one isotope of each element, and the same by relaxation times, which treat every collision as resisting the flow. Tunnelling between modes gives 86% of it, or 1.1 W/(m K), which is left out of the shares of the heat above. In grains of 100 nm, whose walls scatter every phonon, it is 1.28 W/(m K), or 99% as much. That includes 1.1 W/(m K) of tunnelling, which was calculated again with the walls' scattering added to the modes' widths. Of the heat in those grains, tunnelling aside, half is carried below 64 cm⁻¹ and nine tenths below 349, and the lowest three branches carry 44%. With tunnelling, the conductivity within such a grain is 1.72 W/(m K) along a, 0.88 along b and 1.29 along c. Tunnelling isn't calculated again for the mean values without four-phonon scattering and with one isotope of each element, but is held at 1.1 W/(m K).", "By the fitted force constants, the lowest optical mode at Γ is 36 cm⁻¹, with 62% of its kinetic energy on Rb and 31% on F (16% on F2 and 15% on F1); and the lowest mode of the waves that double the cell, at q = (0, 0, 1/2), is 32 cm⁻¹, with 55% of its kinetic energy on Rb and 28% on F (16% on F2 and 12% on F1). Under 40 cm⁻¹ the fit can be off by tens of cm⁻¹, and can hide a weak instability. A mode can be low because its atoms are heavy, so these shares needn't show which atom is held most loosely.", "At 600 K its phonons are strongly damped. Heat then also shifts their frequencies, which is left out, and can change the value by a third or more. The widths and the four-phonon share may be too high, and the conductivity too low, since the crystal has stiff bonds, with phonons up to 3345 cm⁻¹, and where such bonds swing, as in a molecular ion, this method can overstate four-phonon scattering. Hydrogen's zero-point motion is large, and its effect on the force constants is left out. In our test, r²SCAN gave LiH 1.5 times its measured conductivity, and NaH 3 times a pressed pellet's.", "A separate calculation of its harmonic spectrum, by frozen waves, found no imaginary mode at its own wavevectors.", "The remaining notes are on the crystal's structure and ground state.", "The magnetic order is undecided, since the lowest states are too close to rank with confidence."]}, "run_times": {"this_property": ["Drawing of randomly displaced supercells: 2 s on 4 vCPUs (AMD EPYC).", "r²SCAN+U single point, 74 runs (spin-polarised): from 22 s (72 atoms, 6 k-points) to 4.3 min (120 atoms, 18 k-points) on 16 vCPUs (AMD EPYC), summing to 73 min.", "PBEsol+U single point, 4 runs (24 atoms, spin-polarised): from 9 s (18 k-points, light settings) to 16 s (36 k-points) on 4 vCPUs (AMD EPYC), summing to 52 s.", "PBEsol+U search for the lowest filling of the orbitals, 2 runs (24 atoms, 12 k-points, spin-polarised, light settings): 12 to 90 s each on 4 vCPUs (AMD EPYC).", "PBEsol+U relaxation, 3 runs (24 atoms, spin-polarised): from 12 s (36 k-points, 5 steps) to 19 s (144 k-points, 2 steps) on 16 vCPUs (AMD EPYC), summing to 47 s.", "PBEsol+U single point with band energies, 2 runs (24 atoms, 144 k-points, spin-polarised): 23 s (bands at 87 k-points) and 23 s (bands at 29 k-points) on 16 vCPUs (AMD EPYC).", "PBEsol+U DFPT permittivity and Born charges with their ground state (24 atoms, 60 k-points, further k-points of its own for the field's response, spin-polarised): 2.0 min on 16 vCPUs (AMD EPYC).", "phono3py and FourPhonon, phonon Boltzmann transport with three-phonon scattering and randomly sampled four-phonon processes, after a fit of force constants to given forces (24 atoms, 210 three-phonon q-points): 5.0 min on 16 vCPUs (AMD EPYC).", "Together these used 22 vCPU-hours."]}}